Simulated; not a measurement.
{"formula": "C3H9BF3P", "space_group": "P2_1/m", "property": "phonon spectrum", "method": {"name": "harmonic phonons by finite displacements in r²SCAN+rVV10", "program": "The DFT code for the forces and phonopy 4.13 for the interpolation, with our own scripts for the force constants and sums", "known_error": "In our tests of r²SCAN on insulators without moments, the highest optical frequency at Γ, without any longitudinal shift, was typically 1.3% from the measured one (91 crystals) and the entropy at 298 K 1.2% (62), with nine in ten within about 6 and 4%, but one soft polar mode was 30% too low."}, "notes": ["The force constants are from frozen waves at 8 distinct wavevectors, on a superlattice that is at least 11 Å across.", "The LO–TO splitting is from Born charges and ε∞ found by perturbation theory with r²SCAN.", "The sums over the modes are given whether or not the crystal survives to each temperature, and leave out anharmonicity and thermal expansion.", "The low modes, which move whole molecules or free atoms against one another, weren't tested against measurement.", "An instability between the calculated wavevectors could be missed, as could a weak one to a uniform strain.", "The Debye temperature is that of a Debye spectrum with the same mean frequency, and can lie far from the usual one, which rests on the sound waves.", "The dispersion's lines are in the reciprocal axes of the conventional cell, and run from Γ up to the wave that doubles the primitive cell. A point with * is interpolated, which is least sure for the lowest branches, and can make a real mode imaginary. At ζ = 0 the longitudinal modes have their shift for that direction. Only the lowest and the highest modes are listed, and … stands for the rest.", "Wavevectors q are in the reciprocal axes of the conventional cell.", "The remaining notes are on the crystal's structure and ground state.", "In a crystal of molecules, the gap in r²SCAN+rVV10 was typically 35 to 45% narrower than by G₀W₀ in our tests."], "caution": "Some of these results are doubtful; see the notes after them.", "structure": {"cell": {"a": 5.693, "b": 8.876, "c": 6.605, "beta": 114.44}, "sites": [["C", "2e", 0.2244, 0.25, 0.4212], ["C", "4f", 0.2618, 0.5878, 0.7409], ["H", "2e", 0.2278, 0.25, 0.5875], ["H", "4f", 0.1773, 0.4856, 0.7735], ["H", "4f", 0.2428, 0.5881, 0.5696], ["H", "4f", 0.3239, 0.1501, 0.401], ["H", "4f", 0.4657, 0.5921, 0.8536], ["B", "2e", 0.8937, 0.25, 0.9035], ["P", "2e", 0.898, 0.25, 0.2117], ["F", "2e", 0.1502, 0.25, 0.9278], ["F", "4f", 0.2322, 0.6204, 0.2079]], "relaxed_in": "r²SCAN+rVV10", "starting_structure": "a measured one from the Crystallography Open Database"}, "values": {"has_imaginary_modes": null, "highest_frequency_cm-1": 3149, "optical_frequencies_at_gamma_cm-1": [45, 56, 60, 72, 73, 74, 81, 85, 108, 112, 115, 161, 164, 165, 173, 232, 235, 240, 242, 254, 257, 267, 273, 285, 285, 291, 292, 295, 296, 311, 314, 370, 370, 452, 452, 455, 456, 633, 633, 698, 699, 774, 776, 776, 777, 785, 790, 857, 859, 870, 871, 875, 884, 968, 969, 969, 971, 1022, 1024, 1048, 1052, 1068, 1093, 1303, 1306, 1308, 1308, 1322, 1329, 1429, 1432, 1442, 1446, 1446, 1458, 1459, 1462, 1463, 1472, 1474, 1475, 3037, 3038, 3040, 3040, 3046, 3046, 3132, 3132, 3133, 3133, 3138, 3138, 3147, 3147, 3147, 3148, 3148, 3149], "frequencies_at_zone_boundary_cm-1": {"q = (1/2, 0, 1/2)": [33, 52, 54, 56, 70, 75, 76, 80, 95, 107, 107, 109, 109, 117, 142, 143, 154, 163, 220, 232, 237, 240, 244, 258, 268, 279, 280, 284, 284, 291, 295, 296, 307, 312, 369, 372, 452, 453, 456, 458, 637, 642, 699, 699, 775, 776, 778, 779, 791, 798, 852, 856, 872, 874, 891, 907, 964, 970, 974, 974, 1021, 1030, 1056, 1070, 1072, 1085, 1303, 1304, 1305, 1314, 1330, 1331, 1432, 1435, 1438, 1442, 1446, 1449, 1457, 1461, 1463, 1471, 1473, 1485, 3037, 3038, 3040, 3041, 3046, 3048, 3132, 3132, 3132, 3133, 3138, 3138, 3147, 3147, 3148, 3148, 3148, 3149], "q = (0, 1/2, 0)": [36, 36, 45, 45, 50, 50, 75, 75, 78, 78, 94, 94, 114, 114, 160, 160, 175, 175, 228, 228, 245, 245, 255, 255, 272, 272, 283, 283, 290, 290, 295, 295, 314, 314, 370, 370, 452, 452, 456, 456, 633, 633, 698, 698, 775, 775, 777, 777, 788, 788, 858, 858, 874, 874, 878, 878, 968, 968, 975, 975, 1023, 1023, 1049, 1049, 1094, 1094, 1305, 1305, 1308, 1308, 1325, 1325, 1434, 1434, 1444, 1444, 1446, 1446, 1462, 1462, 1470, 1470, 1475, 1475, 3038, 3038, 3040, 3040, 3046, 3046, 3132, 3132, 3133, 3133, 3138, 3138, 3147, 3147, 3148, 3148, 3148, 3148], "q = (1/2, 0, 0)": [42, 43, 56, 56, 57, 66, 71, 76, 85, 98, 99, 100, 112, 115, 160, 162, 164, 179, 233, 234, 236, 238, 243, 259, 269, 269, 277, 282, 285, 287, 288, 292, 314, 321, 369, 375, 451, 453, 456, 457, 631, 634, 698, 700, 776, 776, 778, 779, 792, 797, 856, 858, 872, 876, 880, 885, 966, 967, 970, 972, 1026, 1026, 1049, 1070, 1080, 1080, 1301, 1304, 1306, 1315, 1324, 1337, 1426, 1431, 1436, 1436, 1442, 1448, 1458, 1465, 1471, 1471, 1474, 1492, 3038, 3038, 3040, 3040, 3046, 3047, 3132, 3132, 3133, 3134, 3138, 3138, 3147, 3147, 3148, 3148, 3148, 3148], "q = (0, 0, 1/2)": [45, 50, 51, 62, 74, 77, 80, 81, 85, 96, 105, 107, 110, 114, 137, 149, 157, 158, 220, 220, 242, 243, 255, 264, 268, 270, 278, 282, 286, 292, 292, 292, 320, 324, 368, 371, 452, 453, 456, 457, 639, 641, 698, 700, 775, 775, 776, 776, 785, 790, 857, 864, 870, 871, 888, 934, 967, 968, 968, 970, 1015, 1022, 1054, 1064, 1076, 1088, 1303, 1303, 1303, 1309, 1322, 1327, 1431, 1438, 1441, 1445, 1446, 1446, 1453, 1462, 1468, 1474, 1479, 1482, 3038, 3038, 3040, 3040, 3047, 3047, 3131, 3132, 3132, 3134, 3138, 3138, 3147, 3148, 3148, 3148, 3148, 3148], "q = (1/2, 1/2, 1/2)": [48, 48, 54, 54, 76, 76, 85, 85, 87, 87, 110, 110, 116, 116, 144, 144, 157, 157, 226, 226, 237, 237, 251, 251, 274, 274, 284, 284, 288, 288, 291, 291, 311, 311, 371, 371, 452, 452, 457, 457, 639, 639, 699, 699, 776, 776, 778, 778, 795, 795, 854, 854, 872, 872, 898, 898, 968, 968, 975, 975, 1025, 1025, 1060, 1060, 1079, 1079, 1303, 1303, 1312, 1312, 1329, 1329, 1435, 1435, 1442, 1442, 1444, 1444, 1456, 1456, 1469, 1469, 1480, 1480, 3037, 3037, 3041, 3041, 3047, 3047, 3132, 3132, 3133, 3133, 3138, 3138, 3147, 3147, 3148, 3148, 3148, 3148], "q = (1/2, 1/2, 0)": [52, 52, 56, 56, 67, 67, 75, 75, 84, 84, 94, 94, 118, 118, 160, 160, 172, 172, 232, 232, 239, 239, 248, 248, 272, 272, 278, 278, 286, 286, 290, 290, 318, 318, 372, 372, 452, 452, 457, 457, 632, 632, 699, 699, 776, 776, 778, 778, 795, 795, 857, 857, 874, 874, 883, 883, 966, 966, 971, 971, 1026, 1026, 1059, 1059, 1079, 1079, 1303, 1303, 1310, 1310, 1330, 1330, 1426, 1426, 1440, 1440, 1447, 1447, 1455, 1455, 1472, 1472, 1486, 1486, 3038, 3038, 3040, 3040, 3046, 3046, 3132, 3132, 3133, 3133, 3138, 3138, 3147, 3147, 3148, 3148, 3148, 3148], "q = (0, 1/2, 1/2)": [54, 54, 64, 64, 68, 68, 77, 77, 90, 90, 106, 106, 117, 117, 143, 143, 160, 160, 219, 219, 240, 240, 255, 255, 274, 274, 281, 281, 289, 289, 291, 291, 323, 323, 370, 370, 452, 452, 457, 457, 640, 640, 699, 699, 776, 776, 776, 776, 788, 788, 859, 859, 872, 872, 905, 905, 968, 968, 972, 972, 1018, 1018, 1054, 1054, 1088, 1088, 1301, 1301, 1308, 1308, 1323, 1323, 1438, 1438, 1444, 1444, 1447, 1447, 1454, 1454, 1473, 1473, 1481, 1481, 3038, 3038, 3040, 3040, 3047, 3047, 3131, 3131, 3133, 3133, 3138, 3138, 3147, 3147, 3148, 3148, 3148, 3148]}, "dispersion_cm-1": {"(ζ, 0, 0)": {"ζ = 0": [0, 0, 0, 45, 57, 60, 72, 73, 74, 85, 96, 108, 112, 115, 162, 164, 165, "…", 3147, 3147, 3147, 3148, 3148, 3149], "ζ = 1/4*": [29, 33, 44, 52, 58, 64, 72, 77, 79, 88, 92, 103, 113, 115, 161, 161, "…", 3147, 3148, 3148, 3148, 3149], "ζ = 1/2": [42, 43, 56, 56, 57, 66, 71, 76, 85, 98, 99, 100, 112, 115, 160, "…", 3147, 3148, 3148, 3148, 3148]}, "(0, ζ, 0)": {"ζ = 0": [0, 0, 0, 45, 57, 64, 72, 74, 80, 81, 85, 108, 115, 118, 161, 164, 165, "…", 3147, 3148, 3148, 3148, 3149], "ζ = 1/4*": [18, 23, 34, 48, 51, 62, 66, 76, 79, 80, 89, 103, 114, 116, 160, "…", 3147, 3147, 3148, 3148, 3148, 3149], "ζ = 1/2": [36, 36, 45, 45, 50, 50, 75, 75, 78, 78, 94, 94, 114, 114, 160, 160, 175, 175, 228, 228, 245, 245, 255, 255, 272, 272, 283, 283, 290, 290, "…", 3133, 3133, 3138, 3138, 3147, 3147, 3148, 3148, 3148, 3148]}, "(0, 0, ζ)": {"ζ = 0": [0, 0, 0, 45, 57, 60, 72, 73, 74, 83, 85, 108, 112, 115, 161, 164, 165, "…", 3147, 3147, 3147, 3148, 3148, 3149], "ζ = 1/4*": [30, 33, 49, 57, 62, 67, 73, 78, 81, 88, 93, 103, 112, 114, 151, "…", 3147, 3148, 3148, 3148, 3148], "ζ = 1/2": [45, 50, 51, 62, 73, 77, 80, 81, 85, 96, 105, 107, 110, 115, 137, "…", 3147, 3148, 3148, 3148, 3148]}}, "density_of_states": {"bin_width_cm-1": 200, "percent_of_modes": [18, 18, 4, 10, 10, 6, 6, 12, 0, 0, 0, 0, 0, 0, 0, 18]}, "mean_frequency_cm-1": 1105, "mean_frequency_by_element_cm-1": {"C": 687, "H": 1607, "B": 841, "P": 452, "F": 322}, "debye_temperature_of_the_mean_frequency_K": 2120, "widest_gap_cm-1": 1545, "branch_groups": [{"branches": 14, "range_cm-1": [0, 118], "kinetic_energy_percent": {"F": 49, "C": 25, "P": 13}}, {"branches": 4, "range_cm-1": [137, 179], "kinetic_energy_percent": {"C": 50, "H": 24, "F": 23}}, {"branches": 14, "range_cm-1": [217, 297], "kinetic_energy_percent": {"H": 45, "C": 26, "F": 23}}, {"branches": 2, "range_cm-1": [307, 324], "kinetic_energy_percent": {"H": 95}}, {"branches": 2, "range_cm-1": [368, 375], "kinetic_energy_percent": {"P": 44, "F": 21, "H": 20, "C": 15}}, {"branches": 4, "range_cm-1": [451, 458], "kinetic_energy_percent": {"F": 87}}, {"branches": 2, "range_cm-1": [631, 642], "kinetic_energy_percent": {"F": 61, "B": 21, "C": 14}}, {"branches": 2, "range_cm-1": [698, 700], "kinetic_energy_percent": {"C": 50, "H": 17, "P": 16, "F": 16}}, {"branches": 4, "range_cm-1": [774, 779], "kinetic_energy_percent": {"C": 48, "P": 27, "H": 25}}, {"branches": 2, "range_cm-1": [785, 798], "kinetic_energy_percent": {"H": 84, "C": 15}}, {"branches": 2, "range_cm-1": [852, 864], "kinetic_energy_percent": {"H": 72, "C": 18}}, {"branches": 4, "range_cm-1": [870, 941], "kinetic_energy_percent": {"H": 49, "B": 23, "F": 13, "C": 11}}, {"branches": 4, "range_cm-1": [964, 977], "kinetic_energy_percent": {"H": 65, "C": 23}}, {"branches": 2, "range_cm-1": [1015, 1030], "kinetic_energy_percent": {"H": 45, "B": 18, "C": 17, "P": 14}}, {"branches": 4, "range_cm-1": [1048, 1096], "kinetic_energy_percent": {"B": 74, "F": 22}}, {"branches": 4, "range_cm-1": [1300, 1315], "kinetic_energy_percent": {"H": 81, "C": 19}}, {"branches": 2, "range_cm-1": [1322, 1337], "kinetic_energy_percent": {"H": 82, "C": 17}}, {"branches": 12, "range_cm-1": [1426, 1492], "kinetic_energy_percent": {"H": 96}}, {"branches": 6, "range_cm-1": [3037, 3048], "kinetic_energy_percent": {"H": 97}}, {"branches": 6, "range_cm-1": [3131, 3138], "kinetic_energy_percent": {"H": 91}}, {"branches": 6, "range_cm-1": [3147, 3149], "kinetic_energy_percent": {"H": 91}}], "zero_point_energy_meV_per_atom": 205.5, "vibrational_free_energy_meV_per_atom": {"50 K": 205, "100 K": 204, "200 K": 197, "298 K": 186, "600 K": 131, "1000 K": 20}, "vibrational_entropy_J_per_K_mol_atoms": {"50 K": 1.6, "100 K": 4.2, "200 K": 8.9, "298 K": 12.7, "600 K": 22.0, "1000 K": 31.0}, "isochoric_heat_capacity_J_per_K_mol_atoms": {"50 K": 2.6, "100 K": 5.1, "200 K": 8.4, "298 K": 10.8, "600 K": 15.9, "1000 K": 19.4}, "isochoric_specific_heat_at_298_K_J_per_g_K": 1.27, "mean_on_site_force_constant_N_per_m": {"C": 766, "H": 223, "B": 523, "P": 582, "F": 207}, "rms_displacement_along_one_axis_at_298_K_Å": null, "rms_displacement_along_one_axis_at_0_K_Å": null, "rms_displacement_by_axis_at_298_K_Å": null}, "ground_state": {"method": "r²SCAN+rVV10", "program": "dft", "energy_above_hull_meV_per_atom": 0, "magnetic_order": "none"}, "notes_on_the_results": {"notes": ["The optical frequencies at Γ are without the shift of the longitudinal modes, which takes none above the highest.", "The zone's boundary is listed only where a wave doubles the cell. The softest mode there has 57% of its kinetic energy on F, 17% on C and 13% on P, and moves the atoms mostly along b. F moves furthest.", "A mode at Γ or on the zone's boundary is too soft, beside the calculation's noise, to be sure of its frequency or that it's real, so the displacements are unsettled and may be far off, and the sums at 50 to 200 K are less sure than the rest.", "The remaining notes are on the crystal's structure and ground state.", "Its volume ends 7% smaller than in the measured structure from which it began. The calculation leaves out thermal and zero-point expansion."]}, "run_times": {"this_property": ["r²SCAN+rVV10 single point (34 atoms, 32 k-points): 13 s on 4 vCPUs (Intel Xeon).", "r²SCAN+rVV10 single point, 244 runs: from 5 s (34 atoms, 32 k-points) to 24 s (68 atoms, 16 k-points) on 16 vCPUs, summing to 53 min.", "r²SCAN DFPT permittivity and Born charges with their ground state (34 atoms, 32 k-points, further k-points of its own for the field's response): 11 s on 16 vCPUs (Intel Xeon).", "phonopy, phonon spectrum and thermal properties from given force constants (34 atoms): 43 s on 4 vCPUs (Intel Xeon).", "phonopy, phonon density of states from given force constants (34 atoms): 10 s on 4 vCPUs (Intel Xeon).", "phonopy, phonon dispersion from given force constants (34 atoms): 3 s on 4 vCPUs (Intel Xeon).", "Together these used 14 vCPU-hours."]}}